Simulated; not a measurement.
{"formula": "Mn3Ta2O8", "space_group": "I4_1/a", "property": "relaxed structure and ground state", "method": {"name": "r²SCANh", "program": "dft", "in_general": "The crystal is relaxed with density functional theory in a plane-wave PAW code, using r²SCANh, a hybrid of r²SCAN with a tenth of exact exchange, with spin. DFT starts from a learned potential's guess (PET-MAD or PET-OMat) where that lies near the starting structure, and from the starting structure too where the guess goes far. A few collinear magnetic orders are tried wherever a moment survives, and the relaxation keeps the starting symmetry unless such an order lowers it. All this is at 0 K, for perfectly ordered crystals, without zero-point energy, spin–orbit coupling, a Hubbard U or long-range dispersion forces. Here r²SCAN relaxes each crystal first and searches its magnetic orders. r²SCANh then relaxes it again on a coarser k-mesh, and its energy is corrected to the usual mesh by the change that r²SCAN shows between the two. That leaves an error of about 2 meV per atom in an insulator, and up to 20 in a metal. Where both functionals give a crystal no moments and a gap of over 0.15 eV, and r²SCAN shows that the coarser mesh displaces its structure, that is corrected in the same way."}, "structure": {"origin_choice": 2, "cell": {"a": 11.228, "c": 9.787}, "sites": [["Mn", "4a", 0, 0.25, 0.125], ["Mn", "4b", 0, 0.25, 0.625], ["Mn", "16f", 0.1142, 0.0433, 0.4083], ["Ta", "16f", 0.0753, 0.0543, 0.8699], ["O", "16f", 0.0374, 0.3967, 0.0202], ["O", "16f", 0.0503, 0.3775, 0.4676], ["O", "16f", 0.0642, 0.4482, 0.754], ["O", "16f", 0.1758, 0.4606, 0.2473]], "relaxed_in": "r²SCANh", "starting_structure": "a measured one from the Crystallography Open Database", "before_relaxation": {"space_group": "I4_1/a", "origin_choice": 2, "cell": {"a": 11.213, "c": 9.772}, "sites": [["Mn", "4a", 0, 0.25, 0.125], ["Mn", "4b", 0, 0.25, 0.625], ["Mn", "16f", 0.1206, 0.0479, 0.4031], ["Ta", "16f", 0.0776, 0.0562, 0.8703], ["O", "16f", 0.0371, 0.3971, 0.0187], ["O", "16f", 0.0491, 0.379, 0.4598], ["O", "16f", 0.0589, 0.4478, 0.7507], ["O", "16f", 0.1828, 0.4632, 0.2421]]}}, "values": {"volume_Å3_per_atom": 11.86, "density_g_per_cm3": 7.05, "formation_energy_eV_per_atom": -2.653, "band_gap_eV": 3.38, "least_direct_gap_eV": 3.4, "magnetic_order": "antiferromagnetic", "net_spin_moment_μB_per_formula_unit": 0.0, "largest_atomic_spin_moment_μB": 4.27}, "measured": ["Measured at 100 K: a = 11.213 Å and c = 9.772 Å (Rickert et al., Inorganic Chemistry, 2015; COD 4343261). The relaxed volume is 0.4% larger. In the measured cell, the relaxed fractional coordinates put every atom within 0.11 Å of its measured place."], "notes_on_the_results": {"notes": ["Relaxed Mn₃Ta₂O₈: space group I4_1/a, 52 atoms in the primitive cell, 11.86 Å³ per atom, 7.05 g/cm³", "Neighbours: Mn1 has 4 O at 1.99 Å [MnO₄ tetrahedron, angles 105 to 118°]. Mn2 has 8 O (4 at 2.18 and 4 at 2.66 Å). Mn3 has 7 O at 1.99 to 2.81 Å. Ta has 6 O at 1.92 to 2.11 Å [TaO₆ octahedron, angles 74 to 106°]. O1 has 2 Mn at 1.99 and 2.61 Å and 2 Ta at 2.02 and 2.11 Å. O2 has 1 Ta at 1.93 Å and 3 Mn (1 at 2.13, 1 at 2.18 and 1 at 2.34 Å). O3 has 1 Ta at 1.93 Å and 3 Mn (1 at 1.99, 1 at 2.05 and 1 at 2.66 Å). O4 has 2 Ta at 1.92 and 2.01 Å (150° apart) and 2 Mn at 2.54 and 2.81 Å. The shortest Mn–Mn distance is 3.28 Å, Ta–Ta 3.29 Å and Mn–Ta 3.31 Å.", "Formation energy: −2.653 eV per atom, from antiferromagnetic δ-Mn (space group Im-3m, not its usual form), bcc Ta (space group Im-3m) and O₂ molecules.", "Magnetism: antiferromagnetic, with no net moment. Spins are opposed in all of the Mn3–Mn3 pairs at 3.28 Å and in all at 3.33 Å. The moments within atomic spheres, whose radii are about 0.4 of each atom's shortest bond and so grow with it, are Mn1 ±3.94, Mn2 ±4.27, Mn3 ±4.04, O1 ±0.05 μB. r²SCAN searched the magnetic orders from 53 collinear starts, and its best with opposed spins was then relaxed in r²SCANh, as were parallel spins. In r²SCANh it lies 25 meV per Mn below them. In r²SCAN itself, the best order with opposed spins lies 36 meV per Mn below parallel spins.", "r²SCAN had relaxed the crystal to 11.89 Å³ per atom.", "Band gap (r²SCANh): 3.38 eV, indirect, from the zone-boundary point k = (0.5, 0.5, 0.5) to Γ. The least direct gap is 3.40 eV, at Γ. On this structure r²SCAN's gap is 2.34 eV, and its least direct gap is 2.36 eV. Here k is in the reciprocal axes of the conventional cell."]}, "run_times": {"this_calculation": ["The learned potential PET-OMat, first guess at the structure, which DFT may not use (52 atoms): 11 s on 4 vCPUs (Intel Xeon).", "r²SCAN single point, 59 runs (52 atoms, spin-polarised): from 9 s to 81 s (both of those: 16 k-points, light settings) on 16 vCPUs, summing to 27 min.", "r²SCAN single point, 2 runs (52 atoms, 2×2×2 k-mesh, spin-polarised): 23 to 29 s each on 4 vCPUs (Intel Xeon).", "r²SCAN relaxation, 3 runs (52 atoms, 3×3×3 k-mesh, spin-polarised): from 30 s (7 steps) to 3.0 min (10 steps) on 16 vCPUs, summing to 4.5 min.", "r²SCANh single point, 2 runs (52 atoms, 2×2×2 k-mesh, spin-polarised): 38 to 90 s each on 32 vCPUs.", "PBEsol+U single point, 2 runs (52 atoms, 4 k-points, spin-polarised): 1.7 to 2.0 min each on 4 vCPUs (Intel Xeon).", "r²SCANh single point, 2 runs (52 atoms, 2×2×2 k-mesh, spin-polarised): 3.1 to 7.2 min each on 32 vCPUs.", "r²SCANh relaxation, 2 runs (52 atoms, 2×2×2 k-mesh, spin-polarised, 6 steps): 96 s to 3.8 min each on 32 vCPUs.", "r²SCAN single point with band energies, 2 runs (52 atoms, 4×4×4 k-mesh, spin-polarised): 94 s (bands at 22 k-points) and 95 s (bands at 27 k-points) on 16 vCPUs.", "r²SCANh single point with band energies (52 atoms, 16 k-points, bands at 1 k-point, spin-polarised): 5.5 min on 32 vCPUs (Intel Xeon).", "Together these used 22 vCPU-hours."]}}